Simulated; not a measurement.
{"formula": "NdBi2O4Br", "space_group": "P4/mmm", "property": "orbital make-up of the electronic states", "method": {"name": "r²SCAN, with Löwdin's projections of the states", "program": "our DFT code", "known_error": "In our tests on 61 crystals, our DFT code and VASP agreed within 0.05 eV on a centre and 1 point on a share nine times in ten, but another choice of orbitals often changes a share by 10 to 60% of itself, and typically moves a centre by 0.1 eV, or by 0.3 for an early metal's d and 0.7 for a metal's p."}, "notes": ["Our DFT code projects the states on free atoms' orbitals, made orthogonal by Löwdin's method, and our own script averages over energy, so counts and shares are approximate.", "A shell's centre is the mean energy of the middle 80% of its filled states, over all its element's atoms, and its marks are the means around their 10% and 90% points. Its count includes its share of the bonds, so a formally empty shell has one too.", "What a shell has below the lowest energy that is counted, as in the 2s bands of N, O and F, is left out, so its count can be short.", "Energies are from the valence-band top, and states are counted down to −12 eV, or −17 for Bi 6s. A shell may have gaps between its marks, so its centre is a mean and needn't be a level. Weight in a distant band can pull a mark far out, and the centre too.", "The shares of the highest filled and the lowest empty state are means over any states that are degenerate with them. Those within 0.3 eV can differ, since a flatter band nearby can outweigh that state.", "The rest of the states lies in shells that aren't named, such as most elements' outer s, or in no orbital, as between the atoms. Most metals' empty p shells aren't projected on, so their neighbours' counts and shares take in part of that weight.", "The d shell of Nd is wide enough to take in part of the neighbours' states, so its weight in the filled states can be too high.", "These states are calculated without spin–orbit coupling, which would split Bi 6p and Br 4p.", "The remaining notes are on the crystal's structure and ground state.", "Nd is calculated as trivalent, with its 4f electrons held in the core, so their moment and levels are left out. Its PAW file is pslibrary's, regenerated with an added f projector that was set by agreement with VASP.", "The gap in r²SCAN is typically 20 to 30% too narrow, by our tests.", "With spin–orbit coupling a gap in r²SCAN is usually too narrow, so it needn't be nearer the real one than the gap without.", "The ground state's values with spin–orbit coupling are our DFT code's without it, plus the changes that VASP finds in r²SCAN, since our DFT code can't add it with our PAW files that hold 4f electrons in the core."], "caution": "The crystal's structure or ground state is in some doubt; see the notes after the results.", "structure": {"cell": {"a": 3.945, "c": 9.344}, "sites": [["Nd", "1a", 0, 0, 0], ["Bi", "2h", 0.5, 0.5, 0.272], ["O", "4i", 0, 0.5, 0.1571], ["Br", "1b", 0, 0, 0.5]], "relaxed_in": "r²SCAN", "starting_structure": "a measured one from the Crystallography Open Database"}, "values": {"filled_shells": {"Nd 5d": {"electrons_per_atom": 1.1, "centre_eV": -2.78, "lower_mark_eV": -4.4, "upper_mark_eV": -1.1}, "Bi 6s": {"electrons_per_atom": 1.8, "centre_eV": -8.36, "lower_mark_eV": -10.2, "upper_mark_eV": -1.3}, "Bi 6p": {"electrons_per_atom": 1.4, "centre_eV": -3.33, "lower_mark_eV": -4.4, "upper_mark_eV": -1.3}, "O 2p": {"electrons_per_atom": 5.0, "centre_eV": -2.16, "lower_mark_eV": -4.6, "upper_mark_eV": -0.7}, "Br 4p": {"electrons_per_atom": 5.6, "centre_eV": -1.53, "lower_mark_eV": -3.3, "upper_mark_eV": -0.7}}, "shares_within_0.3_eV_of_the_valence_band_top_percent": {"O 2p": 52, "Br 4p": 26, "Bi 6s": 13, "Bi 6p": 6, "Nd 5d": 1, "the rest": 2}, "shares_within_0.3_eV_of_the_conduction_band_bottom_percent": {"Bi 6p": 76, "O 2p": 3, "Bi 6s": 3, "Nd 5d": 2, "Br 4p": 2, "the rest": 14}, "shares_of_the_highest_filled_state_percent": {"O 2p": 49, "Br 4p": 27, "Bi 6s": 15, "Bi 6p": 8, "Nd 5d": 1, "the rest": 1}, "shares_of_the_lowest_empty_state_percent": {"Bi 6p": 79, "Bi 6s": 2, "Nd 5d": 2, "O 2p": 1, "the rest": 15}}, "ground_state": {"method": "r²SCAN", "program": "our DFT code", "energy_above_hull_meV_per_atom": 0, "magnetic_order_without_4f_moments": "none"}, "notes_on_the_results": {"notes": ["The remaining notes are on the crystal's structure and ground state.", "The ground state's band edges weren't searched for again with spin–orbit coupling, so its gap with that may be too wide."]}, "run_times": {"this_property": ["Our DFT code, r²SCAN single point with density of states (8 atoms, 147 k-points, 1,176-point k-mesh for the density of states): 10 s on 16 vCPUs (AMD EPYC)."]}}